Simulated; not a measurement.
{"formula": "Y2CoZn", "space_group": "P4/mmm", "property": "Bader charges", "method": {"name": "r²SCAN, with Bader's analysis of the density", "program": "our DFT code", "known_error": "In our tests on over 100 crystals, our DFT code's and VASP's mean charges of an element differed by 0.01 e in the median, and by about 0.3 e at most, in perchlorates, where our DFT code's match a calculation with all the electrons."}, "notes": ["A Bader charge is not an oxidation state: in a salt it's usually smaller, and in an alloy it also counts how the atoms share the space.", "Our own script averages the atoms' charges, and gives any maximum of the density on a bond between two like atoms of a non-metal or metalloid to those atoms.", "Electrons between the atoms, as in an electride, count as an atom's unless the density has a maximum there.", "The remaining notes are on the crystal's structure and ground state.", "r²SCAN can give a metal moments that are too large, or that the real one lacks, and can choose the wrong order."], "structure": {"cell": {"a": 3.458, "c": 7.081}, "sites": [["Y", "2g", 0, 0, 0.2331], ["Co", "1c", 0.5, 0.5, 0], ["Zn", "1d", 0.5, 0.5, 0.5]], "relaxed_in": "r²SCAN", "starting_structure": "a calculated one from the Alexandria database"}, "values": {"mean_charges_e": {"Y": 1.45, "Co": -1.6, "Zn": -1.3}, "mean_basin_volumes_Å3": {"Y": 16.8, "Co": 24.6, "Zn": 26.5}}, "ground_state": {"method": "r²SCAN", "program": "our DFT code", "energy_above_hull_meV_per_atom": 0, "magnetic_order": "antiferromagnetic"}, "run_times": {"this_property": ["Our DFT code, r²SCAN single point with Bader charges (8 atoms, 1,200 k-points, spin-polarised): 48 s on 16 vCPUs (AMD EPYC)."]}}